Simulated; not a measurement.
{"formula": "YCo2Ga3", "space_group": "Cmcm", "property": "magnetic ordering temperature, exchange couplings and magnons", "method": {"name": "r²SCAN linear response, with a classical Monte Carlo", "program": "The DFT code and UppASD 6.0.2"}, "notes": ["The spins are turned slightly, with all the electrons free to relax, and the energy is mapped on E = −Σ J e·e over pairs of unit vectors, so a positive J favours parallel spins.", "The model leaves out anisotropy, which can hold a collinear order against a small gain.", "The Curie–Weiss temperature is much rougher than an ordering temperature, and can have the wrong sign where couplings compete.", "A coupling's neighbours are the number of such pairs that an atom of its first site has, on average.", "The remaining notes are on the crystal's structure and ground state.", "r²SCAN puts the magnetic metals Cr, Fe and Co too low in energy beside many of their compounds, so one that has been made can seem unstable, most of all where that element is among its competing phases.", "r²SCAN can give a metal moments that are too large, or that the real one lacks, and can choose the wrong order."], "caution": "Some of these results are doubtful; see the notes after them.", "structure": {"cell": {"a": 9.203, "b": 7.694, "c": 5.293}, "sites": [["Y", "4c", 0, 0.1483, 0.25], ["Co", "8e", 0.2831, 0, 0], ["Ga", "4c", 0, 0.5323, 0.25], ["Ga", "8g", 0.1804, 0.7802, 0.25]], "relaxed_in": "r²SCAN", "starting_structure": "a calculated one from the Open Quantum Materials Database"}, "values": {"neel_temperature_K": null, "mean_field_temperature_K": null, "curie_weiss_temperature_K": -267, "model_keeps_the_order": false, "magnon_bandwidth_meV": null, "mean_spins_with_what_they_induce_μB": {"Co": 0.66}, "chief_couplings": [{"pair": "Co–Co", "distance_Å": 2.65, "neighbours": 2, "spins": "opposed", "J_meV": -16.8}, {"pair": "Co–Co", "distance_Å": 3.9, "neighbours": 2, "spins": "opposed", "J_meV": -14.1}, {"pair": "Co–Co", "distance_Å": 3.99, "neighbours": 1, "spins": "opposed", "J_meV": -4.6}, {"pair": "Co–Co", "distance_Å": 4.71, "neighbours": 4, "spins": "parallel", "J_meV": 3.4}, {"pair": "Co–Co", "distance_Å": 4.79, "neighbours": 2, "spins": "parallel", "J_meV": 4.5}, {"pair": "Co–Co", "distance_Å": 5.29, "neighbours": 2, "spins": "parallel", "J_meV": -7.3}]}, "ground_state": {"method": "r²SCAN", "program": "dft", "energy_above_hull_meV_per_atom": 53, "magnetic_order": "antiferromagnetic"}, "notes_on_the_results": {"notes": ["The state that began with all its spins parallel has lost its moments, and lies 15 meV per spin above this order in r²SCAN, which is far less than parallel spins do in the model. So its spins don't follow the model, and none of these values can be relied on.", "In this calculation it is a metal.", "All of one atom's couplings add up to: Co +77.1 meV. In such a sum each counts as positive where it favours this order. The model fades them out between 12 and 24 Å, and each sum is of the faded ones, though the chief couplings are given whole. In the model, parallel spins lie 73 meV per spin above this order, with the structure held.", "Cooled in UppASD, the model ends in a spiral or canted state, 2.6 meV per spin below this order. That gain is 6.2% of the cooled state's energy. In that state the Co–Co pairs at 4.79 Å that are parallel in this order have a mean cosine of +0.69, and the Co–Co pairs at 9.58 Å that are opposed in this order have a mean cosine of +0.50.", "In a classical Monte Carlo (UppASD) the cooled state orders at 218 K, against 318 K in mean field. Since that state isn't the collinear order that was calculated, neither of its temperatures is given as a value. Couplings from small turns may not hold so far from the calculated order, so they suggest only that turning some spins would lower it. Moments this small change their size as they turn, which the model leaves out, so the temperatures may be wrong by a factor of two or more.", "The response is on a k-mesh of 686 points, with a smearing of 0.1 eV.", "A metal's distant couplings converge slowly. In our test on 142 metals of up to 16 atoms, by the force theorem, a k-mesh 1.5 times as fine, with the couplings faded out by 36 Å, changed the mean-field temperature by a median 1%. It changed those stiffnesses and magnon speeds that we would give as values by a median 3%, and one in ten by over 14%, and it reversed the order's stability against small turns in 9 of the metals."]}, "run_times": {"this_property": ["r²SCAN single point (12 atoms, 105 k-points, spin-polarised, light settings): 21 s on 4 vCPUs (AMD EPYC).", "r²SCAN single point with exchange couplings (12 atoms, 686 k-points, spin-polarised): 23 min on 16 vCPUs (Intel Xeon).", "UppASD, classical Heisenberg Monte Carlo temperature scan with the model's ground state (4 spins and 2,484 couplings per cell, supercells of some thousands of spins): 7.6 min on 4 vCPUs (AMD EPYC).", "Together these used 6.7 vCPU-hours."]}}